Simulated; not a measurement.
{"formula": "BiZnO2F", "space_group": "P2_1/m", "property": "effective masses", "method": {"name": "r²SCAN+rVV10 without spin–orbit coupling or phonons, as the bare bands' conductivity masses, averaged over each edge's carriers at 300 K", "program": "The DFT code and BoltzTraP2 26.3.1", "known_error": "Without spin–orbit coupling, masses in compounds of Tl, Pb, Bi, Po or At can be far off, and in our tests on two lead chalcogenides were about four times the measured ones or more."}, "notes": ["A carrier's mass is the harmonic mean over directions.", "The distance to the next band is the least at one k-point, among the states within 0.1 eV of the edge.", "Spin–orbit coupling on its heavy atoms can change the masses markedly.", "Values are capped at 50 mₑ. A heavier mass is only rough, and the interpolation's noise can make it far too light.", "Coordinates of k are in the reciprocal axes of the conventional cell.", "The remaining notes are on the crystal's structure and ground state.", "Without spin–orbit coupling, a wide gap in r²SCAN+rVV10 of an oxide of Bi is typically within about 10% of the measured edge of absorption.", "With spin–orbit coupling a gap in r²SCAN+rVV10 is usually too narrow, so it needn't be nearer the real one than the gap without."], "structure": {"cell": {"a": 4.921, "b": 3.959, "c": 7.356, "beta": 87.54}, "sites": [["Bi", "2e", 0.2444, 0.25, 0.3579], ["Zn", "2e", 0.1312, 0.25, 0.8741], ["O", "2e", 0.9728, 0.25, 0.6133], ["O", "2e", 0.9922, 0.25, 0.1354], ["F", "2e", 0.52, 0.25, 0.8265]], "relaxed_in": "r²SCAN+rVV10", "starting_structure": "a calculated one from the Open Quantum Materials Database"}, "values": {"electron_mass_mₑ": 0.78, "electron_masses_by_direction_mₑ": {"along b": 0.62, "at 20° from c": 0.63, "at 20° from the normal to the bc plane": 1.5}, "electron_density_of_states_mass_mₑ": 1.3, "effective_density_of_conduction_states_at_300_K_per_cm3": 3.7e+19, "conduction_bottom_at": "near k = (0.19, 0, −0.19)", "distance_to_the_next_conduction_band_eV": 0.82, "hole_mass_mₑ": 1.6, "hole_masses_by_direction_mₑ": {"along b": 0.73, "along c": 2.1, "normal to the bc plane": "over 50"}, "hole_density_of_states_mass_mₑ": 12, "effective_density_of_valence_states_at_300_K_per_cm3": 1.1e+21, "valence_top_at": "zone-boundary point k = (0.5, 0.5, 0)", "distance_to_the_next_valence_band_eV": 0.0}, "ground_state": {"method": "r²SCAN+rVV10", "program": "dft", "energy_above_hull_meV_per_atom": 73, "magnetic_order": "none"}, "notes_on_the_results": {"notes": ["Holes, whose edge lies at the zone-boundary point k = (0.5, 0.5, 0): 0.73 mₑ along b, 2.07 along c and 81 normal to the bc plane, with a harmonic mean of 1.61. Their density-of-states mass, with all bands and valleys, is 12.2 mₑ. Two bands meet at the edge, to within 5 meV."]}, "run_times": {"this_property": ["r²SCAN+rVV10 single point with band energies, 5 runs (10 atoms, 72 k-points): from 5 s (bands at 320 k-points) to 9 s (bands at 104 k-points) on 16 vCPUs (AMD EPYC), summing to 36 s.", "r²SCAN+rVV10 single point with band energies (10 atoms, 72 k-points, bands at 2 k-points): 6 s on 4 vCPUs (AMD EPYC).", "BoltzTraP2, band interpolation and Boltzmann transport (10 atoms, 4 bands, 606 irreducible k-points): 7 s on 4 vCPUs (AMD EPYC).", "Together these used 10 vCPU-minutes."]}}